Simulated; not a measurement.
{"formula": "Ba2SrAg", "space_group": "Cmcm", "property": "plasma frequency and Fermi velocity", "method": {"name": "r²SCAN", "program": "The DFT code and BoltzTraP2 26.3.1", "known_error": "In our tests on 28 metals, its plasma frequencies missed the measured ones by 13% in the median and were mostly too high, most of all in the magnets Fe and FeSn, at 1.7 and 2.6 times the measured."}, "notes": ["BoltzTraP2 interpolated the bands from 684 irreducible k-points. The sums over the Fermi surface are at 300 K, without spin–orbit coupling. The plasma frequency is Drude's, unscreened. All electrons are taken to have one mean free path λ, which isn't calculated. Correlations that make electrons heavier are left out.", "These are the figures of the magnetic order that is given, and can change much with that order.", "The remaining notes are on the crystal's structure and ground state.", "r²SCAN can give a metal moments that are too large, or that the real one lacks, and can choose the wrong order."], "caution": "The crystal's structure or ground state is in some doubt; see the notes after the results.", "values": {"plasma_frequency_eV": 2.07, "rms_fermi_velocity_1e5_m_per_s": 2.82, "resistivity_times_mean_free_path_1e-16_ohm_m2": 34.6, "lowest_plasma_frequency_eV": 2.01, "highest_plasma_frequency_eV": 2.17, "resistivity_times_mean_free_path_along_best_axis_1e-16_ohm_m2": 29.6, "resistivity_times_mean_free_path_along_worst_axis_1e-16_ohm_m2": 38.3, "spin_polarisation_of_current_percent": 5}, "structure": {"cell": {"a": 4.533, "b": 14.773, "c": 11.418}, "sites": [["Ba", "8f", 0, 0.1386, 0.0705], ["Sr", "4c", 0, 0.4126, 0.25], ["Ag", "4c", 0, 0.7532, 0.25]], "relaxed_in": "r²SCAN", "starting_structure": "a calculated one from the Alexandria database"}, "ground_state": {"method": "r²SCAN", "program": "dft", "energy_above_hull_meV_per_atom": 26, "magnetic_order": "ferromagnetic", "kind_of_order_is_decided_in_this_method": false}, "notes_on_the_results": {"notes": ["The plasma frequency is 2.17 eV along c, 2.02 along b and 2.01 along a, with a root mean square of 2.07.", "The resistivity times λ is 29.6 × 10⁻¹⁶ Ω m² along c, 37.4 along b and 38.3 along a, with a harmonic mean of 34.6.", "The mean plasma frequency is 1.49 eV for the majority spin and 1.43 eV for the minority spin, which add in squares. In these sums the two spins have 0.63 and 0.35 states per eV and atom, with root-mean-square velocities of 2.54 and 3.27 × 10⁵ m/s. With one relaxation time, the current's spin polarisation is 5%, in favour of the majority spin.", "The remaining notes are on the crystal's structure and ground state.", "Another structure of this formula, one from Alexandria in space group Pnma, lies 12 meV per atom below the crystal.", "The magnetic order is undecided, since no order with opposed spins was tried."]}, "run_times": {"this_property": ["r²SCAN single point with band energies, 7 runs (8 atoms, 288 k-points, spin-polarised): from 62 s (bands at 114 k-points) to 3.1 min (bands at 684 k-points) on 16 vCPUs (Intel Xeon), summing to 11 min.", "BoltzTraP2, band interpolation and Boltzmann transport, 4 runs (8 atoms): from 3 s (14 bands, 50 irreducible k-points) to 5 s (15 bands, 684 irreducible k-points) on 4 vCPUs (Intel Xeon), summing to 14 s.", "Together these used 3.0 vCPU-hours."]}}